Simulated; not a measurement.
{"title": "A matched pair for the selective deposition of Mo: Mo(NtBu)₂(NMe₂)₂, with hexyne as the inhibitor, on W(110) and on Si₃N₄", "precursor": "Mo(NtBu)₂(NMe₂)₂ [bis(tert-butylimido)bis(dimethylamido)molybdenum]", "inhibitor": "hexyne [3-hexyne]", "co-reactant": "H₂ [hydrogen]", "series": ["Selective deposition: each precursor, after hexyne [3-hexyne], on two surfaces. The first is bare W(110), and the second is amorphous Si₃N₄ with 4.3 NH₂ and 4.3 NH per nm²", "Selective deposition: Mo(NtBu)₂(NMe₂)₂ [bis(tert-butylimido)bis(dimethylamido)molybdenum], after each inhibitor, on two surfaces. The first is bare W(110), and the second is amorphous Si₃N₄ with 4.3 NH₂ and 4.3 NH per nm²"], "method": "Plane-wave PAW DFT, on periodic slabs. Learned potentials quenched any glass and proposed the poses and paths, and r²SCAN+rVV10 refined the lowest, so it gives the structures, bond lengths and charges. The other functionals' energies are single points on those structures, with hybrids only where the slab has a gap. A lower pose or path may exist, and only a few sorts of first reaction were searched. On a layer those were up to three sorts at what is left of the surface, and one attack on the inhibitor.", "known_errors": "Such calculations failed our test of whether they predict a measured selectivity. A kinetic rule, which we fixed beforehand, turned their energies into a call of growth on one surface, on the other, or with no selectivity. It was right for 22 of 50 published cases (44%), where always saying “no selectivity” is right for 25. Of the 25 selective cases it got 6 and had 3 backwards, and it called 9 of the other 25 selective. Where all the functionals agreed it was right for 19 of 38. On 24 further cases it got 11, as does that same guess. This tests the slabs, the energies and that rule together, and says nothing of any one energy's accuracy. The simpler comparisons of rates that are given here weren't tested themselves, and neither they nor the methods' agreement should be read as a forecast of whether or where a film grows. Each surface is one small, ideal patch, which is taken to stay as it is. A rate is that of the most reactive site that was found, however scarce, so a face with few such sites can seem as reactive as one with many. Steps, grain boundaries, dirt, later reactions, the precursor's decomposition in the gas and the growth of nuclei are left out, so a ratio of first steps' rates isn't a film's selectivity. This method's transition states missed our check against measurements: r²SCAN+rVV10 put 18 of 19, mostly of small molecules on silicon and metals, lower against the gas than experiments do, and was off by 0.38 eV on average (76% of their mean size, or 3.7 decades in a rate at 250 °C), and rev-vdW-DF2 by 0.30 eV (59%). A second check judged r²SCAN+rVV10's mean errors by pass marks that we fixed beforehand. Its measurements are mostly of small molecules, and its desorptions mostly of weakly bound ones, near 200 K. The 55 free-energy barriers to desorption from metals were 22% off, mostly too high, which passes, but is no better than guessing one value for all (rev-vdW-DF2 was 30% off, mostly too low, and misses). Without Au and Ag r²SCAN+rVV10's error is 32%, which would miss. The 31 on bare oxides and graphite were 18% off, which passes (rev-vdW-DF2 was 29% off, and misses). The 20 prefactors of desorption were 1.5 decades off, mostly too high, which only just passes, but is no better than guessing one value for all. The 16 free-energy barriers to a first reaction on metals were 26% off, mostly too low, which misses (rev-vdW-DF2 was 26% off, mostly too low, and misses). The 14 free-energy barriers to a layer's decomposition on metals were 51% off, mostly too high, which misses, and is no better than guessing one value for all (rev-vdW-DF2 was 50% off, and misses). The worst was four times too high, in a perfect layer that left its fragments no free site, and 3 more layers gave no value. The 10 chances that a precursor reacts at a collision were 4.2 decades off, too high in 8, which misses, and is no better than guessing one value for all (rev-vdW-DF2 was 4.0 decades off, too high in 8, and misses). About half of those references are our estimates from the dose that saturates a face, whereas the calculation is for its best site. The 12 chances that H₂ or CH₄ reacts at a collision with a metal were 1.6 decades off, too high in 12, which passes (rev-vdW-DF2 was 1.0 decades off, too high in 10, and passes). The 43 full layers' densities were 27% off, which misses. On metals the outcome was right for 42 of 43 molecules that react on heating, and 18 of 27 that leave whole, which misses. Another 5 of its slowest cases hadn't ended. No rate was checked for a precursor of Mo, Ru or Hf, on a native oxide, or for any precursor on a layer. The Si₃N₄ slab isn't in its lowest form. The values here count from the slab as it was prepared, unless they say otherwise.", "definitions": "Energies are electronic ones, in eV, with no zero-point term. A binding energy, a top and a reaction energy count from the surface and the molecule apart, and are negative where they lie lower. A reaction's top is its highest saddle, or what stands in for one, and its products may lie higher still. Its barrier is that top above the whole molecule's bound state, as it's given. No barrier was searched between that state and the gas or a path's start, so the desorption barrier is taken as the binding's size. A reaction's values are those of the site where its path was followed, and its product may lie lower at another. A table of the fastest reaction's rates takes each method's own fastest at each temperature. But on a layer each reaction's way in from the gas was followed too, and gives the top where it's the harder step. A layer's loss counts from the intact layer, with any co-reactant apart. It's that of one of the better-held molecules, so a weaker one may go sooner, and the last ones later. A method that has no value for it is given r²SCAN+rVV10's in the fates. Those and the uptakes are a freshly dosed layer's, before any co-reactant. A star marks what is bound to the surface, and ·H a molecule or ligand that has taken up a hydrogen.", "rates": {"about": "Rates are by transition-state theory, from each named method's energies on r²SCAN+rVV10's structures, with a value for each temperature. The spread is the range of the methods' logarithms. rev-vdW-DF2 and optB88-vdW are close kin, so their agreement shows little. Gases are ideal, with their translation, rigid rotation, symmetry number and spin. Calculated vibrations are r²SCAN+rVV10's harmonic ones, of the whole molecule and of the surface's light atoms that it engages. A small imaginary one counts as real, and any under 50 cm⁻¹ is raised to that. Estimated vibrations come from a rule of ours, which turns a gas's rigid motions into soft vibrations and is fitted to calculated ones, so their prefactors are only typical ones. On 919 calculated states, most of them outside that fit, it misses the free energy's thermal part by 12% on average (about 13-fold in a rate at 280 °C), and by far more with bulky ligands, so it's shifted to match a like calculated state where there is one. For a bulky precursor that is bonded or reacting on an insulator's layer, that shift instead comes from fits of ours to how tightly its structure is held, made on about 4,000 calculated states. With each face left out in turn, they miss those states' thermal part by 5% on average (about threefold in a rate at 250 °C). They're less sure in the most crowded states, and at a top that is no saddle. On a conductor's layer the same fits are used, and are less sure, since they were made on insulators. They're corrected there by half of their mean miss on the clean face, for that precursor or else for others. Every site is taken to cover 0.2 nm², to match the calculated one, to ignore its neighbours and to trap each molecule that strikes it while it's empty. Desorption follows from that by detailed balance. “At once” marks a constant over kT/h, about 10¹³ s⁻¹, where this theory fails and no spread is given. A reaction's rate is how fast an unreacted site is converted for good, if that were its only reaction. A product can fall back until its by-product leaves, or until a further step uses it up, which is assumed to take a second. Only the time that a site spends unreacted is counted, so a rate can exceed that step's. A layer's group that leaves as a molecule counts as lost only once it's in the gas. An H atom that splits off an arriving molecule on a metal is assumed not to return. The rate includes the wait for a molecule, so it can't exceed the collisions, and methods that all reach that limit may still differ on the barrier. Tunnelling, other conformers and a weakly bound molecule's free gliding are left out, so the spread isn't the whole error. These are single steps on an ideal face, and not rates of growth.", "celsius": [150, 250, 350], "pressures_Pa": {"precursor": 10, "inhibitor": 100, "co-reactant": 100}}, "surfaces": {"W(110)": {"is": "bare W(110)", "work_function_eV": {"r²SCAN+rVV10": 4.99}}, "Si₃N₄": {"is": "amorphous Si₃N₄ with 4.3 NH₂ and 4.3 NH per nm²", "note": "This is one patch of 1.2 nm² of one glass, whose sites differ from each other and from other patches'. Its top has tetrahedra that share an edge, which may be unusually reactive.", "slab's_band_edges_from_the_vacuum_eV": {"r²SCAN+rVV10": {"highest_filled": -4.53, "lowest_empty": -0.76}, "HSE06-D3(BJ)": {"highest_filled": -5.15, "lowest_empty": -0.75}}}}, "precursor_on_the_clean_surfaces": {"W(110)": {"cell": "1.48 nm², 84 atoms before the gas, 3×3 k-points and 510 eV", "whole_molecule": {"held_by": "4 bonds between its N and the face's W and 4 bonds between its Mo and the face's W", "shortest_distances_Å": {"its N to the face's W": 1.96, "its Mo to the face's W": 2.66}, "its_most_stretched_bond": "Mo–N, by 19%", "bader_charge_of_the_bound_molecule_e": -1.73, "binding_energy_eV": {"r²SCAN+rVV10": -5.56, "rev-vdW-DF2": -4.83, "optB88-vdW": -4.79, "spread": "0.77 eV (14%)"}, "vibrations": "calculated", "desorption": {"log10_prefactor_per_second_at_250_C": 24.5, "log10_rate_constant_per_second": {"r²SCAN+rVV10": [-42.0, -29.3, -20.7], "rev-vdW-DF2": [-33.3, -22.2, -14.7], "optB88-vdW": [-32.8, -21.8, -14.4], "spread": [9.2, 7.5, 6.3]}}}, "fastest_reaction_by_r²SCAN+rVV10_at_250_C": {"equation": "Mo(NtBu)₂(NMe₂)₂ → C₁₂H₂₉MoN₄* + H*, by C–H scission", "doubts": ["Some of these results are doubtful; see the notes after them."], "sort": "scission of one of its C–H bonds", "lengths_at_its_top_Å": {"C–H, parting": 1.54}, "bader_charge_of_the_gas's_atoms_at_its_end_e": -2.61, "barrier_eV": {"r²SCAN+rVV10": 0.4, "rev-vdW-DF2": 0.39, "optB88-vdW": 0.47, "spread": "0.08 eV (20%)"}, "reaction_energy_eV": {"r²SCAN+rVV10": -6.6, "rev-vdW-DF2": -5.7, "optB88-vdW": -5.53, "spread": "1.07 eV (16%)"}, "vibrations": "calculated and estimated", "log10_prefactor_per_second_at_250_C": 13.1, "notes_on_the_results": {"doubts": ["Its reaction energy is that of a lower form of the product, to which no way was calculated."]}}, "log10_rate_of_the_fastest_reaction_per_site_per_second": {"r²SCAN+rVV10": [4.2, 4.1, 4.1], "rev-vdW-DF2": [4.2, 4.1, 4.1], "optB88-vdW": [4.2, 4.1, 4.1], "spread": [0.0, 0.0, 0.0]}, "other_reactions": [{"equation": "Mo(NtBu)₂(NMe₂)₂ → Mo(NtBu)₂(NMe₂)* + NMe₂*", "doubts": ["Some of these results are doubtful; see the notes after them."], "r²SCAN+rVV10": {"reaction_energy_eV": -6.08}, "notes_on_the_results": {"doubts": ["One of its bonds parts where no saddle was located, so its saddle is that of another stage.", "Its saddle is very loose, or another motion's."]}}, {"equation": "Mo(NtBu)₂(NMe₂)₂ → Mo(NtBu)(NMe₂)₂* + NtBu*", "doubts": ["Some of these results are doubtful; see the notes after them."], "r²SCAN+rVV10": {"reaction_energy_eV": -6.84}, "notes_on_the_results": {"doubts": ["One of its bonds parts where no saddle was located, so its saddle is that of another stage."]}}]}, "Si₃N₄": {"cell": "2.33 nm², 210 atoms before the gas, 1×1 k-points and 510 eV", "whole_molecule": {"held_by": "no bond or hydrogen bond, going by distances", "shortest_distances_Å": {"its Mo to the face's H": 3.03}, "bader_charge_of_the_bound_molecule_e": -0.01, "binding_energy_eV": {"r²SCAN+rVV10": -1.11, "rev-vdW-DF2": -0.93, "optB88-vdW": -1.3, "HSE06-D3(BJ)": -1.22, "ωB97M-V": -1.21, "spread": "0.37 eV (33%)"}, "vibrations": "calculated", "desorption": {"log10_prefactor_per_second_at_250_C": 19.0, "log10_rate_constant_per_second": {"r²SCAN+rVV10": [7.0, 9.3, 10.9], "rev-vdW-DF2": [9.2, 11.1, 12.3], "optB88-vdW": [4.8, 7.5, 9.3], "HSE06-D3(BJ)": [5.7, 8.3, 10.0], "ωB97M-V": [5.8, 8.4, 10.0], "spread": [4.4, 3.6, 3.0]}}}, "fastest_reaction_by_r²SCAN+rVV10_at_250_C": {"equation": "N–H* + Mo(NtBu)₂(NMe₂)₂ → N–Mo(NtBu)₂(NMe₂)* + HNMe₂", "sort": "exchange of its NMe₂ with the face's N–H", "lengths_at_its_top_Å": {"N–H, parting": 1.27, "H–N, forming": 1.35, "Mo–N, forming": 2.37}, "barrier_eV": {"r²SCAN+rVV10": 0.69, "rev-vdW-DF2": 0.7, "optB88-vdW": 0.73, "HSE06-D3(BJ)": 0.72, "ωB97M-V": 0.79, "spread": "0.10 eV (14%)"}, "reaction_energy_with_the_by_product_in_the_gas_eV": {"r²SCAN+rVV10": -0.75, "rev-vdW-DF2": -0.62, "optB88-vdW": -0.9, "HSE06-D3(BJ)": -1.0, "ωB97M-V": -0.89, "spread": "0.38 eV (51%)"}, "desorption_barrier_of_the_by_product_eV": "The products lie under 0.1 eV higher apart than where the path ended, which may be a strained state.", "vibrations": "calculated", "log10_prefactor_per_second_at_250_C": 10.0}, "log10_rate_of_the_fastest_reaction_per_site_per_second": {"r²SCAN+rVV10": [-0.4, -1.3, -1.9], "rev-vdW-DF2": [-2.8, -3.2, -3.5], "optB88-vdW": [1.2, 0.1, -0.8], "HSE06-D3(BJ)": [0.5, -0.6, -1.3], "ωB97M-V": [-0.4, -1.3, -1.9], "spread": [4.0, 3.3, 2.7]}, "other_reactions": [{"equation": "Mo(NtBu)₂(NMe₂)₂ → MoC₁₂H₃₀N₄*, with new covalent bonds, with further changes of bonds", "doubts": ["Some of these results are doubtful; see the notes after them."], "r²SCAN+rVV10": {"reaction_energy_eV": -1.83}, "notes_on_the_results": {"doubts": ["Bonds other than its own changed too, and the energies include that.", "Its reaction energy is that of a lower form of the product, to which no way was calculated."]}}, {"equation": "N–H* + Mo(NtBu)₂(NMe₂)₂ → N–Mo(NtBu)(NHtBu)(NMe₂)₂*", "r²SCAN+rVV10": {"reaction_energy_eV": -0.72}, "notes_on_the_results": {"doubts": ["At 250 °C its product mostly falls back.", "A path with a saddle 0.32 eV lower was passed over, for its poorer product or its other stages."]}}]}}, "inhibitor_on_the_clean_surfaces": {"W(110)": {"cell": "1.13 nm², 64 atoms before the gas, 3×3 k-points and 510 eV", "whole_molecule": {"held_by": "6 bonds between its C and the face's W", "shortest_distances_Å": {"its C to the face's W": 2.14}, "its_most_stretched_bond": "C–C, by 18%", "bader_charge_of_the_bound_molecule_e": -1.23, "binding_energy_eV": {"r²SCAN+rVV10": -5.03, "rev-vdW-DF2": -4.49, "optB88-vdW": -4.3, "spread": "0.73 eV (15%)"}, "vibrations": "calculated", "desorption": {"log10_prefactor_per_second_at_250_C": 19.1, "log10_rate_constant_per_second": {"r²SCAN+rVV10": [-40.7, -29.2, -21.5], "rev-vdW-DF2": [-34.2, -24.0, -17.1], "optB88-vdW": [-31.9, -22.2, -15.6], "spread": [8.8, 7.0, 5.9]}}}, "fastest_reaction_by_r²SCAN+rVV10_at_250_C": {"equation": "hexyne → C₆H₉* + H*, by C–H scission", "doubts": ["Some of these results are doubtful; see the notes after them."], "sort": "scission of one of its C–H bonds", "lengths_at_its_top_Å": {"C–H, parting": 1.64}, "bader_charge_of_the_gas's_atoms_at_its_end_e": -1.89, "barrier_eV": {"r²SCAN+rVV10": 0.53, "rev-vdW-DF2": 0.49, "optB88-vdW": 0.55, "spread": "0.06 eV (11%)"}, "top_eV": {"r²SCAN+rVV10": -4.5, "rev-vdW-DF2": -3.99, "optB88-vdW": -3.75, "spread": "0.75 eV (17%)"}, "reaction_energy_eV": {"r²SCAN+rVV10": -5.15, "rev-vdW-DF2": -4.57, "optB88-vdW": -4.35, "spread": "0.80 eV (16%)"}, "vibrations": "calculated", "log10_prefactor_per_second_at_250_C": 13.4, "notes_on_the_results": {"doubts": ["By r²SCAN+rVV10 at 250 °C its H could return within a second, so its rate holds only if that H is carried off.", "Its reaction energy is that of a lower form of the product, to which no way was calculated."]}}, "log10_rate_of_the_fastest_reaction_per_site_per_second": {"r²SCAN+rVV10": [5.5, 5.4, 5.4], "rev-vdW-DF2": [5.5, 5.4, 5.4], "optB88-vdW": [5.5, 5.4, 5.4], "spread": [0.0, 0.0, 0.0]}}, "Si₃N₄": {"whole_molecule": {"held_by": "no bond or hydrogen bond, going by distances", "shortest_distances_Å": {"its C to the face's H": 2.4}, "bader_charge_of_the_bound_molecule_e": 0.0, "binding_energy_eV": {"r²SCAN+rVV10": -0.74, "rev-vdW-DF2": -0.69, "optB88-vdW": -0.89, "HSE06-D3(BJ)": -0.83, "ωB97M-V": -0.82, "spread": "0.20 eV (27%)"}, "vibrations": "calculated", "desorption": {"log10_prefactor_per_second_at_250_C": 16.9, "log10_rate_constant_per_second": {"r²SCAN+rVV10": [9.3, 10.7, 11.7], "rev-vdW-DF2": [9.9, 11.2, 12.1], "optB88-vdW": [7.5, 9.3, 10.5], "HSE06-D3(BJ)": [8.3, 9.9, 11.0], "ωB97M-V": [8.4, 10.0, 11.1], "spread": [2.4, 1.9, 1.6]}}}, "fastest_reaction_by_r²SCAN+rVV10_at_250_C": {"equation": "N–H* + hexyne → N–(hexyne·H)*", "doubts": ["Some of these results are doubtful; see the notes after them."], "sort": "addition of the face's N–H across its C≡C bond", "lengths_at_its_top_Å": {"N–H, parting": 1.05, "H–C, forming": 1.93, "C–N, forming": 1.87}, "bader_charge_of_the_gas's_atoms_at_its_end_e": 0.39, "barrier_eV": {"r²SCAN+rVV10": 1.89, "rev-vdW-DF2": 1.79, "optB88-vdW": 1.88, "HSE06-D3(BJ)": 1.98, "ωB97M-V": 2.16, "spread": "0.37 eV (20%)"}, "top_eV": {"r²SCAN+rVV10": 1.15, "rev-vdW-DF2": 1.1, "optB88-vdW": 0.99, "HSE06-D3(BJ)": 1.15, "ωB97M-V": 1.34, "spread": "0.35 eV (30%)"}, "reaction_energy_eV": {"r²SCAN+rVV10": -1.73, "rev-vdW-DF2": -1.67, "optB88-vdW": -1.76, "HSE06-D3(BJ)": -1.84, "ωB97M-V": -1.67, "spread": "0.17 eV (10%)"}, "vibrations": "calculated", "log10_prefactor_per_second_at_250_C": 11.1, "notes_on_the_results": {"doubts": ["Its reaction energy is that of a lower form of the product, to which no way was calculated."]}}, "log10_rate_of_the_fastest_reaction_per_site_per_second": {"r²SCAN+rVV10": [-15.0, -12.3, -10.4], "rev-vdW-DF2": [-14.4, -11.8, -10.0], "optB88-vdW": [-13.1, -10.7, -9.0], "HSE06-D3(BJ)": [-15.0, -12.3, -10.4], "ωB97M-V": [-17.3, -14.0, -11.8], "spread": [4.2, 3.3, 2.8]}, "other_reactions": [{"equation": "hexyne → C₆H₁₀*, with new covalent bonds", "doubts": ["Some of these results are doubtful; see the notes after them."], "r²SCAN+rVV10": {"reaction_energy_eV": -1.77}, "notes_on_the_results": {"doubts": ["Bonds changed as its surface was relaxed, so that may differ from its description.", "Its reaction energy is that of a lower form of the product, to which no way was calculated."]}}]}}, "inhibitor_layers": {"W(110)": {"form": "a layer of C₆H₉ from hexyne, held by C–W bonds (hexyne → C₆H₉* + ½ H₂)", "molecules_in_the_cell": 5, "molecules_per_nm2": 3.4, "height_Å": 4.8, "bonds_to_the_face": {"C–W": {"for_each_molecule": 7.0, "mean_Å": 2.26}}, "share_of_the_face_hidden_from_above": 0.96, "widest_opening_from_above_Å": 1.0, "widest_opening_with_one_missing_Å": 3.5, "energy_of_adding_the_first_eV": {"r²SCAN+rVV10": -4.07, "rev-vdW-DF2": -3.72, "optB88-vdW": -3.58, "spread": "0.49 eV (12%)"}, "loss_by_H₂": {"equation": "C₆H₉* + H₂ → hexyne + H*", "doubts": ["Some of these results are doubtful; see the notes after them."], "top_eV": {"rev-vdW-DF2": 0.49, "optB88-vdW": 0.47}, "note": "In r²SCAN+rVV10 its top is crossed far faster than this, and the rate is set by the escape of what leaves.", "reaction_energy_with_the_by_product_adsorbed_eV": {"rev-vdW-DF2": -1.12, "optB88-vdW": -1.06}, "reaction_energy_with_the_by_product_in_the_gas_eV": {"r²SCAN+rVV10": 2.86, "rev-vdW-DF2": 2.62, "optB88-vdW": 2.58, "spread": "0.28 eV (10%)"}, "vibrations": "calculated", "log10_rate_per_molecule_per_second": {"rev-vdW-DF2": [-26.2, -17.3, -11.8], "optB88-vdW": [-24.6, -16.1, -11.3]}, "notes_on_the_results": {"doubts": ["Its path passes through a minimum at -1.36 eV in r²SCAN+rVV10, and its rate includes the wait there, with another state's vibrations standing in for that minimum's.", "A stretch of its way has no located saddle, and a higher one may lie there.", "Its saddle is very loose, or another motion's.", "The layer is crowded, in that its weakest molecule gains 1.1 eV less than a lone one in r²SCAN+rVV10. Any one molecule's loss can relieve that, so a fast loss may only thin the layer."]}}}, "Si₃N₄": {"no_layer": "No layer was built, since by r²SCAN+rVV10 the whole molecule leaves within a second even at 100 °C, and no reaction that was found would leave a lasting product within an hour at 1 kPa and up to 400 °C."}}, "precursor_on_a_full_layer": {"W(110)": {"cell": "1.48 nm², with 159 atoms in the slab and its layer, 2×2 k-points and a cutoff of 510 eV", "not_searched": ["No attack on the inhibitor was searched, since none of the usual sorts suits it and this precursor.", "The clean face's reaction Mo(NtBu)₂(NMe₂)₂ → C₁₂H₂₉MoN₄* + H*, by C–H scission wasn't searched here."], "whole_molecule": {"held_by": "no bond or hydrogen bond, going by distances", "shortest_distances_Å": {"its H to an inhibitor's H": 2.19}, "height_of_its_Mo_above_the_undisturbed_layer's_highest_heavy_atom_Å": 3.9, "bader_charge_of_the_bound_molecule_e": 0.02, "binding_energy_eV": {"r²SCAN+rVV10": -0.86, "rev-vdW-DF2": -0.72, "optB88-vdW": -1.08, "spread": "0.36 eV (42%)"}, "vibrations": "estimated", "desorption": {"log10_prefactor_per_second_at_250_C": 19.7, "log10_rate_constant_per_second": {"r²SCAN+rVV10": [10.9, 12.6, "at once"], "rev-vdW-DF2": [12.5, "at once", "at once"], "optB88-vdW": [8.2, 10.4, 11.9], "spread": [4.3, null, null]}}}, "fastest_reaction_by_r²SCAN+rVV10_at_250_C": {"equation": "Mo(NtBu)₂(NMe₂)₂ → Mo(NtBu)₂(NMe₂)* + NMe₂*", "doubts": ["Its way in between the inhibitors wasn't followed all the way from the gas, and may have a higher point.", "Some of these results are doubtful; see the notes after them."], "sort": "scission of its Mo–NMe₂ bond", "lengths_at_its_top_Å": {"Mo–N, parting": 2.95}, "barrier_eV": {"r²SCAN+rVV10": 4.1, "rev-vdW-DF2": 4.12, "optB88-vdW": 4.21, "spread": "0.11 eV (3%)"}, "top_eV": {"r²SCAN+rVV10": 3.25, "rev-vdW-DF2": 3.4, "optB88-vdW": 3.13, "spread": "0.27 eV (8%)"}, "reaction_energy_eV": {"r²SCAN+rVV10": 2.31, "rev-vdW-DF2": 2.58, "optB88-vdW": 2.33, "spread": "0.27 eV (12%)"}, "vibrations": "estimated", "log10_prefactor_per_second_at_250_C": 10.6, "notes_on_the_results": {"doubts": ["By r²SCAN+rVV10 at 250 °C its product mostly falls back, so its rate rests on the assumed further step, and would be higher if that is quicker.", "Its product has a MoC₁₀H₂₄N₃ with no bond to the face or the layer. Whether that would stay wasn't calculated."]}}, "log10_rate_of_the_fastest_reaction_per_site_per_second": {"r²SCAN+rVV10": [-43.6, -38.3, -34.9], "rev-vdW-DF2": [-46.5, -40.9, -37.1], "optB88-vdW": [-43.6, -38.5, -35.1], "spread": [2.9, 2.6, 2.2]}}}, "comparison": {"about": "These are calculated steps on ideal slabs, and no forecast of whether or where a film grows, even where the methods agree. A rule that we built on such steps called 22 of 50 published cases of selective deposition rightly (44%), where always saying “no selectivity” gets 25. What follows comes from the same states as the rates above. The precursor's uptake is how often an empty site gains it for at least a second. Where the bound molecule stays that long, every collision is assumed to count, less any that a calculated saddle before that state turns back. Otherwise it's the collisions times the chance of its likeliest reaction that leaves its central atom there. It has a range where a product can fall back or carry that atom off, or where the whole molecule, if it ignored its neighbours, would fill most sites but leaves within a second, as the further step that uses that state up takes a second or no time. Where r²SCAN+rVV10 has a by-product leave within that second, its calculated exit is the further step, and gives no range. By our own criterion the inhibitor stays where a lone molecule takes the layer's form within 100 s at 100 Pa, and then can't return to the gas within a second. A form that loses an H to a metal, or an acidic one to a bare metallic nitride's N or a metal's adsorbed O (whose hop to the metal is assumed), stays instead unless it's over 0.2 eV uphill in free energy, with that H adsorbed or gone as H₂ at 0.1 Pa, and always where we lack the H's energy. The layer is then taken to be complete, unless heat removes one of its molecules, or takes one over the top of a scission on a metal (other than a β hydrogen's), within a second, which may only thin it, and the precursor then has no rate. Nor has it where a form that wouldn't last crosses such a top, or loses one of two fragments other than H, sooner than it returns to the gas. Otherwise, where no form stays the surface is taken to be clean, though a few molecules may still break there, and where only another form does, whose layer wasn't calculated, the precursor has no rate. A layer is full by our own cut-off on what a further molecule gains, and a missing molecule's site is as it was before the inhibitor came. Further bonds, cross-links and reactions of a molecule's leftover ligands are left out, and only a few sorts of loss were searched. A form that has given off a by-product is assumed not to return, though on a hydroxylated oxide it might, by taking a neighbouring OH's proton.", "the_inhibitor's_fate": {"W(110)": {"note": "These leave out its decomposition, which has no calculated rate.", "r²SCAN+rVV10": ["stays unless it decomposes", "stays unless it decomposes", "stays unless it decomposes"], "rev-vdW-DF2": ["stays unless it decomposes", "stays unless it decomposes", "stays unless it decomposes"], "optB88-vdW": ["stays unless it decomposes", "stays unless it decomposes", "stays unless it decomposes"]}, "Si₃N₄": {"r²SCAN+rVV10": ["reacts too slowly to stay", "reacts too slowly to stay", "reacts too slowly to stay"], "rev-vdW-DF2": ["reacts too slowly to stay", "reacts too slowly to stay", "reacts too slowly to stay"], "optB88-vdW": ["reacts too slowly to stay", "reacts too slowly to stay", "reacts too slowly to stay"], "HSE06-D3(BJ)": ["reacts too slowly to stay", "reacts too slowly to stay", "reacts too slowly to stay"], "ωB97M-V": ["reacts too slowly to stay", "reacts too slowly to stay", "reacts too slowly to stay"]}}, "log10_of_the_precursor's_uptake_on_W(110)_over_that_on_Si₃N₄": {"without the inhibitor": {"r²SCAN+rVV10": [4.6, 5.5, 6.0], "rev-vdW-DF2": [6.9, 7.3, 7.6], "optB88-vdW": [2.8, 4.0, 4.8], "spread": [4.1, 3.3, 2.8]}}, "at_250_C": {"the inhibitor": "By r²SCAN+rVV10, on W(110) the inhibitor stays unless it decomposes, and on Si₃N₄ it reacts too slowly to stay. On W(110) no rate is given for the layer's loss by heat.", "without the inhibitor": "By r²SCAN+rVV10, on W(110) the precursor binds by 5.6 eV and stays, and is assumed to be taken up at every collision, which is an upper limit, as any barrier on its way in is left out. On Si₃N₄ the precursor is taken up by reacting (N–H* + Mo(NtBu)₂(NMe₂)₂ → N–Mo(NtBu)₂(NMe₂)* + HNMe₂), at about 10^-1 s⁻¹. Its calculated uptake is at least tenfold faster on W(110) by all 3 methods. It's over 1 s⁻¹ on both by optB88-vdW."}}, "run_times": {"about": "Measured hours of all the calculations that this pair draws on, most of which other records share. A card is a GPU.", "programs": ["dft", "dft", "PET-MAD-S 1.6.0", "dft-python", "simple-dftd3 1.7"], "r²SCAN+rVV10": {"core_hours": 2154.8}, "rev-vdW-DF2": {"core_hours": 178.98}, "optB88-vdW": {"core_hours": 184.96}, "HSE06-D3(BJ)": {"core_hours": 3.05, "card_hours": 0.12}, "ωB97M-V": {"core_hours": 1.82, "card_hours": 0.36}, "searches, and other runs": {"core_hours": 521.41, "card_hours": 0.24}}}